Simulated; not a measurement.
{"formula": "Er2ZnS4", "space_group": "Pnma", "property": "effective masses", "method": {"name": "r²SCAN without spin–orbit coupling or phonons, as the bare bands' conductivity masses, averaged over each edge's carriers at 300 K", "program": "Our DFT code and BoltzTraP2 26.3.1", "known_error": "We have no test with 4f electrons in the core, and in our tests against HSE06 with spin–orbit coupling, r²SCAN's mean masses were 8% off for the electrons of 12 semiconductors and 13% off for the holes of nine, which were mostly too light."}, "notes": ["A carrier's mass is the harmonic mean over directions.", "The distance to the next band is the least at one k-point, among the states within 0.1 eV of the edge.", "Real 4f levels, which are left out, can lie within the gap, and then take the place of a band edge.", "The remaining notes are on the crystal's structure and ground state.", "Er is calculated as trivalent, with its 4f electrons held in the core, so their moment and levels are left out. Its PAW file is pslibrary's, regenerated with an added f projector that was set by agreement with VASP.", "The gap in r²SCAN is usually too narrow, but the 4f levels that are left out, above all Pr's and Tb's, can really lie inside a wide gap, and make the real one narrower still."], "caution": "The crystal's structure or ground state is in some doubt; see the notes after the results.", "values": {"electron_mass_mₑ": 0.65, "electron_masses_by_direction_mₑ": {"along b": 0.37, "along a": 0.69, "along c": 2.2}, "electron_density_of_states_mass_mₑ": 1.1, "effective_density_of_conduction_states_at_300_K_per_cm3": 2.7e+19, "conduction_bottom_at": "Γ", "distance_to_the_next_conduction_band_eV": 0.0, "hole_mass_mₑ": 0.81, "hole_masses_by_direction_mₑ": {"along a": 0.56, "along b": 0.98, "along c": 1.1}, "hole_density_of_states_mass_mₑ": 0.89, "effective_density_of_valence_states_at_300_K_per_cm3": 2.1e+19, "valence_top_at": "Γ", "distance_to_the_next_valence_band_eV": 0.0}, "structure": {"cell": {"a": 13.372, "b": 7.791, "c": 6.27}, "sites": [["Er", "4a", 0, 0, 0], ["Er", "4c", 0.2343, 0.25, 0.4956], ["Zn", "4c", 0.4083, 0.25, 0.9117], ["S", "4c", 0.0701, 0.25, 0.7434], ["S", "4c", 0.4098, 0.25, 0.2751], ["S", "8d", 0.1681, 0.5132, 0.2443]], "relaxed_in": "r²SCAN", "starting_structure": "a calculated one from the Materials Project"}, "ground_state": {"method": "r²SCAN", "program": "our DFT code", "energy_above_hull_meV_per_atom": 13, "magnetic_order_without_4f_moments": "none"}, "notes_on_the_results": {"notes": ["The remaining notes are on the crystal's structure and ground state.", "Learned potentials relaxed some other structures of this formula and put them higher, and DFT didn't calculate them, so one may still be lower."]}, "run_times": {"this_property": ["Our DFT code, r²SCAN single point with band energies, 6 runs (28 atoms, 18 k-points): from 36 s (bands at 24 k-points) to 60 s (bands at 320 k-points) on 16 vCPUs, summing to 4.5 min.", "BoltzTraP2, band interpolation and Boltzmann transport (28 atoms, 9 bands, 619 irreducible k-points): 9 s on 4 vCPUs (AMD EPYC).", "Together these used 72 vCPU-minutes."]}}